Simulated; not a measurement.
{"formula": "Ba2NiWO6", "space_group": "Fm-3m", "property": "vacancy", "of": {"defect": "Ni vacancy", "charge": 0}, "method": {"name": "r²SCAN+U (U = 2.4 eV on Ni and 3 eV on W) supercell, relaxed in a fixed cell", "program": "dft", "known_error": ""}, "notes": ["It is in an antiferromagnetic supercell of 80 atoms that repeats every 11.4 Å.", "With a U, the energy of elemental Ni has a shift that is fitted to measured formation enthalpies.", "In the compound the chemical potential of Ni is at most its element's, and wherever it is lower, the vacancy costs less by as much.", "Only the neutral defect was calculated, though in a crystal with a gap a charged one may cost less.", "The values leave out spin–orbit coupling.", "The remaining notes are on the crystal's structure and ground state.", "In our tests on oxides of divalent Mn or Ni, the gap in r²SCAN with a U was mostly too narrow, by up to 1.8 eV.", "r²SCAN+U can choose the wrong magnetic order, or give one to a crystal that really has none."], "values": {"formation_energy_with_its_atom_put_in_its_element_eV": 4.82, "element_as": "Ni's fitted energy", "change_of_net_moment_muB": 0.0}, "structure": {"cell": {"a": 8.087}, "sites": [["Ba", "8c", 0.25, 0.25, 0.25], ["Ni", "4a", 0, 0, 0], ["W", "4b", 0.5, 0.5, 0.5], ["O", "24e", 0.2615, 0, 0]], "relaxed_in": "r²SCAN+U (U = 2.4 eV on Ni and 3 eV on W)", "starting_structure": "a measured one from the Crystallography Open Database"}, "ground_state": {"method": "r²SCAN+U", "program": "dft", "energy_above_hull_meV_per_atom": 0, "magnetic_order": "antiferromagnetic"}, "notes_on_the_results": {"notes": ["Relaxing moves the nearest atoms: 6 O by 0.13 Å outwards.", "The crystal's gap in r²SCAN+U is 3.65 eV, and the vacancy leaves 4.0 empty states in it, about 1.5 eV above the valence band.", "If Ni's charge in the crystal is +2, as was assumed, its vacancy leaves two holes. A U can hold them on single atoms, so relaxations were started with them on chosen atoms, and with none chosen. In the lowest, they go mainly to 1 Ni at 8.1 Å from the empty site. The moment within that atom's sphere is 0.0 μB, against 1.7 in the crystal. Every start ended in that state. No start put a lone hole on a single anion. Other placements may be lower.", "A learned potential (PET-OMat) gave DFT its first guess, and found no other low minimum by pushing the atoms around this vacancy. A further starting structure for DFT had a new bond between two of the vacancy's anions. That gave no clearly lower form. Also relaxed: the same site from a starting structure with bonded anions, 1.31 eV higher (its largest move is O's 1.38 Å, its shortest new contact is O–O at 1.47 Å and its highest filled level lies about 1.0 eV above the valence band)."]}, "run_times": {"this_property": ["The learned potential PET-OMat, relaxations of a supercell with a vacancy (79 atoms, 1 defect position): 55 s on 16 vCPUs (AMD EPYC).", "r²SCAN+U relaxation in a fixed cell, 7 runs (2×2×2 k-mesh, spin-polarised): from 66 s (80 atoms, 5 steps) to 5.9 min (79 atoms, 15 steps) on 16 vCPUs (AMD EPYC), summing to 19 min.", "r²SCAN+U single point, 2 runs (20 atoms, spin-polarised): 15 s (32 k-points) and 19 s (64 k-points) on 4 vCPUs.", "r²SCAN+U single point (79 atoms, 16 k-points, spin-polarised): 66 s on 16 vCPUs (AMD EPYC).", "Together these used 5.7 vCPU-hours.", "Its runs, timed or not, include those on the perfect crystal, but not any shared ones behind its element's energy."]}}